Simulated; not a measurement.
{"title": "Selective deposition: Mo(cht)(CO)₃ [tricarbonyl(cycloheptatriene)molybdenum] on a layer of the inhibitor SiMe₃(NMe₂) [(dimethylamino)trimethylsilane] on amorphous Al₂O₃ with 7.2 OH per nm²", "layer": {"each_molecule_binds_by": "SiMe₃(NMe₂) + H* → SiC₃H₉* + C₂H₇N", "molecules_in_the_full_cell": 3, "molecules_per_nm2": 2.7, "note": "The layer is taken as given here, whether or not it would form and last at a process's temperature."}, "notation": "A star marks what is bound to the surface, and an inhibitor's group is written as its formula in square brackets.", "series": [{"series": "Selective deposition: Mo(cht)(CO)₃ [tricarbonyl(cycloheptatriene)molybdenum] on a layer of SiMe₃(NMe₂) [(dimethylamino)trimethylsilane] on each surface", "what_changes": "the surface"}, {"series": "Selective deposition: each precursor on a layer of SiMe₃(NMe₂) [(dimethylamino)trimethylsilane] on amorphous Al₂O₃ with 7.2 OH per nm²", "what_changes": "the precursor"}, {"series": "Selective deposition: Mo(cht)(CO)₃ [tricarbonyl(cycloheptatriene)molybdenum] on a layer of each inhibitor on amorphous Al₂O₃ with 7.2 OH per nm²", "what_changes": "the inhibitor"}], "method": {"slab": "The slab was cut from a glass that the learned potential PET-MAD-S 1.6 quenched from the melt, and that r²SCAN+rVV10 relaxed to zero stress. Its lower part is held, and carries three split water molecules. That potential placed the water, and annealed the slab, and r²SCAN+rVV10 then chose among several forms. Learned potentials proposed the layer's packing. For this record DFT relaxed all but the 52 held atoms of the slab's 147 (Al₃₆Si₃C₉H₃₈O₆₁), in a periodic cell of 10.36 by 10.70 Å at 90° (1.11 nm²) that is 32.5 Å high. Those atoms and that height are the full layer's.", "dft": "Plane-wave PAW DFT, with a cutoff of 540 eV (around which the plane waves fade out), the Γ point alone, Gaussian smearing of 0.01 eV and a dipole correction. Each gas is one molecule in a box, at the same cutoff. Structures were converged on r²SCAN+rVV10's own forces, to 0.05 eV/Å, or at worst 0.1, unless a doubt says otherwise, by our optimiser, in which a learned potential only chooses the next point. Each energy is then a single point with a search for lower electronic states, magnetic ones included. The values in HSE06-D3(BJ), optB88-vdW, rev-vdW-DF2 and ωB97M-V are such single points on r²SCAN+rVV10's structures, and not those methods' own minima or saddles.", "search": "The structures were proposed by the potential PET-MAD (PET-MAD-S 1.6, learned from r²SCAN without spin), with D3(BJ) added. For binding, the whole precursor was dropped on the layer from up to 32 starts, and the lowest were briefly annealed with the layer. A reaction's own start counts as bound too, unless the potential's way in to it has a hump that would hinder it. A lower start behind such a hump is noted, or listed as a reaction if it binds by over 1.8 eV. Each search's energies count from the lowest, in DFT, of a few forms of the layer alone, among them any lower one that it had itself made. These reactions were searched, unless a note says otherwise: the sort that is fastest on the clean face and up to two others, at the roomiest places that the layer leaves, and the likeliest of a few sorts of attack on the inhibitor. For each, the precursor was lowered into the layer from up to 32 starts, held with its bonds half made, and annealed. The lowest structures were climbed to saddles, or scanned along those bonds. Where the top was low, the precursor was also drawn back out by stages, to look for a higher point on its way in. DFT then converged the best path's top and its products, but didn't follow the path between them. A saddle has a negative curvature in DFT along the reacting bonds, and may have soft unstable motions besides. Where none was reached, the top is a structure that springs held, without the springs' energy, which can lie above or below the true saddle. Where the way in has a top too, the values are for the one whose free energy at 500 K is estimated to be higher, and each rate takes whichever is higher by its own method and temperature. A second learned potential also annealed some of the best structures, and its structure is used where DFT found that clearly lower. A lower pose or path, or another reaction altogether, may exist.", "states": "All of these are r²SCAN+rVV10's, unless a key names another method. An atom's number is its place in the cell, and a bonded neighbour is any atom within about 1.3 times the sum of the covalent radii, which at a saddle can be a mere contact. Energies count from the surface before the step, with any arriving gas far away. A slab's gap and edges are those of the whole thin slab at its k-points, surface states and underside included, so they aren't the material's own. The dipole is the whole cell's, and is positive where its positive end is on top. The room above a site is the mean distance to the inhibitors' nearest heavy atom from points 1.5, 3 and 4.5 Å above it, each counted up to 6 Å. Positions are those of the precursor and the atoms that hold it, with the vacuum along +z.", "rates": "Rates are by transition-state theory, from each named method's energies on r²SCAN+rVV10's structures, with a value for each temperature. The spread is the range of the methods' logarithms. rev-vdW-DF2 and optB88-vdW are close kin, so their agreement shows little. Gases are ideal, with their translation, rigid rotation, symmetry number and spin. Calculated vibrations are r²SCAN+rVV10's harmonic ones, of the whole molecule and of the surface's light atoms that it engages. A small imaginary one counts as real, and any under 50 cm⁻¹ is raised to that. Estimated vibrations come from a rule of ours, which turns a gas's rigid motions into soft vibrations and is fitted to calculated ones, so their prefactors are only typical ones. On 919 calculated states, most of them outside that fit, it misses the free energy's thermal part by 12% on average (about 13-fold in a rate at 280 °C), and by far more with bulky ligands, so it's shifted to match a like calculated state where there is one. For a bulky precursor that is bonded or reacting on an insulator's layer, that shift instead comes from fits of ours to how tightly its structure is held, made on about 4,000 calculated states. With each face left out in turn, they miss those states' thermal part by 5% on average (about threefold in a rate at 250 °C). They're less sure in the most crowded states, and at a top that is no saddle. Every site is taken to cover 0.2 nm², to match the calculated one, to ignore its neighbours and to trap each molecule that strikes it while it's empty. Desorption follows from that by detailed balance. “At once” marks a constant over kT/h, about 10¹³ s⁻¹, where this theory fails and no spread is given. A reaction's rate is how fast an unreacted site is converted for good, if that were its only reaction. A product can fall back until its by-product leaves, or until a further step uses it up, which is assumed to take a second. Only the time that a site spends unreacted is counted, so a rate can exceed that step's. The rate includes the wait for a molecule, so it can't exceed the collisions, and methods that all reach that limit may still differ on the barrier. Tunnelling, other conformers and a weakly bound molecule's free gliding are left out, so the spread isn't the whole error. These are single steps on an ideal face, and not rates of growth."}, "known_errors": ["This method's transition states missed our check against measurements: r²SCAN+rVV10 put 18 of 19, mostly of small molecules on silicon and metals, lower against the gas than experiments do, and was off by 0.38 eV on average (76% of their mean size, or 3.7 decades in a rate at 250 °C), and rev-vdW-DF2 by 0.30 eV (59%). A second check judged r²SCAN+rVV10's mean errors by pass marks that we fixed beforehand. Its measurements are mostly of small molecules, and its desorptions mostly of weakly bound ones, near 200 K. The 55 free-energy barriers to desorption from metals were 22% off, mostly too high, which passes, but is no better than guessing one value for all (rev-vdW-DF2 was 30% off, mostly too low, and misses). Without Au and Ag r²SCAN+rVV10's error is 32%, which would miss. The 31 on bare oxides and graphite were 18% off, which passes (rev-vdW-DF2 was 29% off, and misses). The 20 prefactors of desorption were 1.5 decades off, mostly too high, which only just passes, but is no better than guessing one value for all. The 16 free-energy barriers to a first reaction on metals were 26% off, mostly too low, which misses (rev-vdW-DF2 was 26% off, mostly too low, and misses). The 14 free-energy barriers to a layer's decomposition on metals were 51% off, mostly too high, which misses, and is no better than guessing one value for all (rev-vdW-DF2 was 50% off, and misses). The worst was four times too high, in a perfect layer that left its fragments no free site, and 3 more layers gave no value. The 10 chances that a precursor reacts at a collision were 4.2 decades off, too high in 8, which misses, and is no better than guessing one value for all (rev-vdW-DF2 was 4.0 decades off, too high in 8, and misses). About half of those references are our estimates from the dose that saturates a face, whereas the calculation is for its best site. The 12 chances that H₂ or CH₄ reacts at a collision with a metal were 1.6 decades off, too high in 12, which passes (rev-vdW-DF2 was 1.0 decades off, too high in 10, and passes). The 43 full layers' densities were 27% off, which misses. On metals the outcome was right for 42 of 43 molecules that react on heating, and 18 of 27 that leave whole, which misses. Another 5 of its slowest cases hadn't ended. No rate was checked for a precursor of Mo, Ru or Hf, on a native oxide, or for any precursor on a layer.", "The layer is one packing in a small periodic cell, on an ideal slab, and a missing molecule repeats in every cell. A real layer has a range of gaps, and boundaries and dirt, and can spread aside to make room. A co-reactant can also change it, as by hydrolysing a silane's remaining ligands. So these numbers don't say whether a real film grows. No barrier in a layer has been checked against a measurement.", "Forty cases on layers were searched again, from another seed and with twice the effort. In r²SCAN+rVV10, 76 bound states moved by 0.06 eV on average (5% of the binding), and three were lower by 0.2 to 0.9 eV. 126 reactions' tops moved by 0.15 eV (13% of their mean distance from the gas's level): 12 were lower by 0.2 to 1.3 eV, and 14 higher by 0.2 to 1.0. So the fastest rate at 250 °C moved over a hundredfold on 17 of 75 faces. Both searches share their potentials and their rules for sites, and can miss the same path.", "Outside the rates, energies are electronic ones, extrapolated to no smearing, with no zero-point, thermal or entropy terms and no spin–orbit coupling. They hold for this slab and coverage, and the slab's size wasn't varied for this case.", "These are calculated steps on ideal slabs, and no forecast of whether or where a film grows, even where the methods agree. A rule that we built on such steps called 22 of 50 published cases of selective deposition rightly (44%), where always saying “no selectivity” gets 25.", "The Al₂O₃ slab isn't in its lowest form. The values here count from the slab as it was prepared, unless they say otherwise."], "doubts": ["This is one patch of 1.1 nm² of one glass, whose sites differ from each other and from other patches'."], "on_the_full_layer": {"doubts": ["Some of these results are doubtful; see the notes after them."], "the_layer_alone": {"room_above_the_roomiest_site_Å": 3.3, "gap_eV": {"r²SCAN+rVV10": 4.08, "HSE06-D3(BJ)": 4.98}, "band_edges_from_the_vacuum_eV": {"r²SCAN+rVV10": {"highest_filled": -6.45, "lowest_empty": -2.37}, "HSE06-D3(BJ)": {"highest_filled": -7.12, "lowest_empty": -2.15}}, "dipole_e_Å": -0.4}, "binding": {"value": {"quantity": "adsorption energy of the whole precursor, which is negative where it binds", "eV": {"r²SCAN+rVV10": -0.83, "HSE06-D3(BJ)": -0.87, "optB88-vdW": -1.02, "rev-vdW-DF2": -0.71, "ωB97M-V": -0.89}, "agreement": "The slab's 5 methods with dispersion agree on the sign, and span 0.31 eV, or 37% of r²SCAN+rVV10's value."}, "held_by": "hydrogen bonding of its O to the face's H", "shortest_distances_Å": {"its O to the face's H": 1.95}, "height_of_its_Mo_above_the_undisturbed_layer's_highest_heavy_atom_Å": 1.5, "bader_charge_of_the_bound_molecule_e": -0.02}, "reactions": [{"sort": "loss of its CO to the gas", "equation": "Mo(cht)(CO)₃ → Mo(cht)(CO)₂* + CO", "outcome": "DFT converged a saddle, which in the learned potential leads from the whole precursor to the products. On the way in between the inhibitors, the potential found no hump that lay above both its own top of the reaction and a level 1.1 eV under the gas.", "doubts": ["Its by-product was started where a simple model of dispersion holds it well, so it may bind more strongly elsewhere on the surface."], "values": [{"quantity": "energy of the saddle, from the layer and the gas apart", "eV": {"r²SCAN+rVV10": 1.54, "HSE06-D3(BJ)": 1.4, "optB88-vdW": 1.32, "rev-vdW-DF2": 1.82, "ωB97M-V": 1.24}, "agreement": "The slab's 5 methods with dispersion agree on the sign, and span 0.58 eV, or 38% of r²SCAN+rVV10's value."}, {"quantity": "barrier, from the bound precursor to the saddle", "eV": {"r²SCAN+rVV10": 2.37, "HSE06-D3(BJ)": 2.27, "optB88-vdW": 2.34, "rev-vdW-DF2": 2.53, "ωB97M-V": 2.13}, "agreement": "The slab's 5 methods with dispersion span 0.40 eV, or 17% of r²SCAN+rVV10's value."}, {"quantity": "that top less the same reaction's on the clean face, each from its own reactants apart, in its own cell and at its own best site, which needn't be the same one", "eV": {"r²SCAN+rVV10": 1.35, "HSE06-D3(BJ)": 1.13, "optB88-vdW": 1.17, "rev-vdW-DF2": 1.39, "ωB97M-V": 1.06}, "agreement": "The slab's 5 methods with dispersion agree on the sign, and span 0.33 eV, or 24% of r²SCAN+rVV10's value."}, {"quantity": "reaction energy with all the products on the surface, from the layer and the gas apart", "eV": {"r²SCAN+rVV10": 1.07, "HSE06-D3(BJ)": 0.99, "optB88-vdW": 0.82, "rev-vdW-DF2": 1.31, "ωB97M-V": 0.64}, "agreement": "The slab's 5 methods with dispersion agree on the sign, and span 0.67 eV, or 63% of r²SCAN+rVV10's value."}, {"quantity": "reaction energy with its last product in the gas, from the layer and the gas apart", "eV": {"r²SCAN+rVV10": 1.22, "HSE06-D3(BJ)": 1.16, "optB88-vdW": 1.03, "rev-vdW-DF2": 1.45, "ωB97M-V": 0.8}, "agreement": "The slab's 5 methods with dispersion agree on the sign, and span 0.65 eV, or 53% of r²SCAN+rVV10's value."}], "notes": ["HSE06-D3(BJ)'s values are less sure, since the program warned of the reaction's top, the products on the surface and the surface without what leaves (dispersion reference change)."], "states": [{"state": "the reaction's top", "energy_eV": 1.54, "lengths_Å": {"Mo148–O100": 2.55, "Mo148–C164": 3.02}, "height_of_its_Mo_above_the_undisturbed_layer's_highest_heavy_atom_Å": -1.2, "bonded_neighbours_Å": {"O100": "H101 0.97, Al84 1.89, Al75 2.08", "Mo148": "C166 1.79, C168 1.93, C154 2.26, C155 2.35, O105 2.33", "C164": "O165 1.13"}, "bader_charges_e": {"O100": -1.46, "Mo148": 1.42, "C164": 1.16}, "gap_eV": {"r²SCAN+rVV10": 2.28, "HSE06-D3(BJ)": 3.12}, "dipole_e_Å": -0.38}, {"state": "the products on the surface", "energy_eV": 1.07, "lengths_Å": {"Mo148–O100": 2.42, "Mo148–C164": 5.84}, "height_of_its_Mo_above_the_undisturbed_layer's_highest_heavy_atom_Å": -1.3, "bonded_neighbours_Å": {"O100": "H101 0.97, Al84 1.88, Al75 2.09, Mo148 2.42", "Mo148": "C166 1.80, C168 1.93, C154 2.29, C155 2.34, O105 2.32, O100 2.42", "C164": "O165 1.13"}, "bader_charges_e": {"O100": -1.47, "Mo148": 1.43, "C164": 1.21}, "gap_eV": {"r²SCAN+rVV10": 2.44, "HSE06-D3(BJ)": 3.2}, "dipole_e_Å": -0.48}, {"state": "the surface without what leaves", "energy_eV": 1.22, "lengths_Å": {"Mo148–O100": 2.41}, "height_of_its_Mo_above_the_undisturbed_layer's_highest_heavy_atom_Å": -1.3, "bonded_neighbours_Å": {"O100": "H101 0.97, Al84 1.89, Al75 2.09, Mo148 2.41", "Mo148": "C166 1.80, C168 1.93, C154 2.28, C155 2.34, O105 2.31, O100 2.41"}, "bader_charges_e": {"O100": -1.47, "Mo148": 1.43}, "gap_eV": {"r²SCAN+rVV10": 2.42, "HSE06-D3(BJ)": 3.18}, "dipole_e_Å": -0.48}], "positions_Å": {"the reaction's top": "Al75 9.18 2.52 15.83; Al84 8.07 -0.07 15.78; Al89 7.62 5.64 15.36; O100 7.48 1.56 16.53; H101 6.60 1.87 16.25; O105 9.69 2.43 17.55; Mo148 7.70 2.95 18.66; C149 5.62 3.37 21.43; C150 5.54 2.01 22.06; C151 5.28 0.82 21.51; C152 5.09 0.47 20.12; C153 5.18 1.24 19.02; C154 5.48 2.66 18.89; C155 5.82 3.55 19.94; H156 6.38 3.96 21.96; H157 4.68 3.88 21.67; H158 5.66 2.03 23.14; H159 5.21 -0.02 22.20; H160 4.87 -0.58 19.95; H161 5.00 0.74 18.07; H162 5.08 3.11 17.99; H163 5.67 4.59 19.68; C164 8.31 1.96 21.44; O165 8.72 2.20 22.47; C166 7.38 4.45 17.73; O167 7.09 5.50 17.19; C168 8.22 4.22 20.01; O169 8.49 5.03 20.80"}}], "not_searched": ["No attack on the inhibitor was searched, since none of the usual sorts suits it and this precursor.", "The clean face's reaction O–H* + Mo(cht)(CO)₃ → O–Mo(CO)₃(cht·H)* wasn't searched here."], "rates": {"celsius": [150, 250, 350], "gas_pressure_Pa": 10, "log10_collisions_with_a_site_per_second": [4.2, 4.1, 4.1], "the_whole_molecule": {"vibrations": "estimated", "entropy_of_adsorption_J_per_mol_K_at_250_C_and_1_bar": -192, "desorption": {"log10_prefactor_per_second_at_250_C": 17.9, "arrhenius_activation_energy_eV_at_250_C": {"r²SCAN+rVV10": 0.72, "rev-vdW-DF2": 0.6, "optB88-vdW": 0.9, "HSE06-D3(BJ)": 0.75, "ωB97M-V": 0.78}, "log10_rate_constant_per_second": {"r²SCAN+rVV10": [9.4, 11.0, 12.1], "rev-vdW-DF2": [10.8, 12.2, 13.1], "optB88-vdW": [7.2, 9.2, 10.6], "HSE06-D3(BJ)": [8.9, 10.7, 11.8], "ωB97M-V": [8.7, 10.5, 11.6], "spread": [3.6, 3.0, 2.5]}}, "log10_share_of_sites_taken_if_it_did_not_react": {"r²SCAN+rVV10": [-5.2, -6.9, -8.0], "rev-vdW-DF2": [-6.6, -8.0, -9.0], "optB88-vdW": [-3.0, -5.1, -6.5], "HSE06-D3(BJ)": [-4.8, -6.5, -7.7], "ωB97M-V": [-4.5, -6.3, -7.5], "spread": [3.6, 2.9, 2.5]}}, "reactions": [{"equation": "Mo(cht)(CO)₃ → Mo(cht)(CO)₂* + CO", "vibrations": "estimated", "over_its_transition_state_from_the_bound_molecule": {"log10_prefactor_per_second_at_250_C": 12.4, "arrhenius_activation_energy_eV_at_250_C": {"r²SCAN+rVV10": 2.34, "rev-vdW-DF2": 2.5, "optB88-vdW": 2.31, "HSE06-D3(BJ)": 2.24, "ωB97M-V": 2.1}, "log10_rate_constant_per_second": {"r²SCAN+rVV10": [-15.4, -10.1, -6.5], "rev-vdW-DF2": [-17.4, -11.7, -7.8], "optB88-vdW": [-15.0, -9.8, -6.2], "HSE06-D3(BJ)": [-14.2, -9.2, -5.7], "ωB97M-V": [-12.6, -7.8, -4.6], "spread": [4.8, 3.9, 3.2]}}, "log10_reverse_rate_constant_per_second": {"r²SCAN+rVV10": [6.9, 7.9, 8.6], "rev-vdW-DF2": [6.4, 7.5, 8.3], "optB88-vdW": [6.5, 7.6, 8.4], "HSE06-D3(BJ)": [7.5, 8.4, 9.1], "ωB97M-V": [5.3, 6.6, 7.6], "spread": [2.2, 1.8, 1.5]}, "desorption_of_its_by_product": "at once", "log10_chance_that_a_colliding_molecule_reacts_before_it_leaves": {"r²SCAN+rVV10": [-24.8, -21.2, -18.6], "rev-vdW-DF2": [-28.2, -23.9, -20.9], "optB88-vdW": [-22.2, -19.0, -16.9], "HSE06-D3(BJ)": [-23.2, -19.8, -17.5], "ωB97M-V": [-21.3, -18.3, -16.2], "spread": [6.9, 5.6, 4.7]}, "log10_rate_per_site_per_second": {"r²SCAN+rVV10": [-20.6, -17.0, -14.5], "rev-vdW-DF2": [-24.0, -19.7, -16.8], "optB88-vdW": [-18.0, -14.9, -12.8], "HSE06-D3(BJ)": [-19.0, -15.7, -13.4], "ωB97M-V": [-17.1, -14.1, -12.1], "spread": [6.9, 5.6, 4.7]}}]}, "notes_on_the_results": {"doubts": ["D3's coefficients for Mo switch near these structures, by a step of about 0.13 eV for each such atom, so HSE06-D3(BJ)'s values are less sure."]}}, "on_the_layer_with_one_molecule_missing": {"the_layer_alone": {"room_above_the_roomiest_site_Å": 4.3, "gap_eV": {"r²SCAN+rVV10": 4.16, "HSE06-D3(BJ)": 5.06}, "band_edges_from_the_vacuum_eV": {"r²SCAN+rVV10": {"highest_filled": -6.48, "lowest_empty": -2.32}, "HSE06-D3(BJ)": {"highest_filled": -7.15, "lowest_empty": -2.1}}, "dipole_e_Å": -0.36}, "binding": {"value": {"quantity": "adsorption energy of the whole precursor, which is negative where it binds", "eV": {"r²SCAN+rVV10": -1.02, "HSE06-D3(BJ)": -1.03, "optB88-vdW": -1.19, "rev-vdW-DF2": -0.83, "ωB97M-V": -1.1}, "agreement": "The slab's 5 methods with dispersion agree on the sign, and span 0.36 eV, or 35% of r²SCAN+rVV10's value."}, "held_by": "bonding of its O to the face's Al", "shortest_distances_Å": {"its O to the face's Al": 2.08}, "height_of_its_Mo_above_the_undisturbed_layer's_highest_heavy_atom_Å": -0.2, "bader_charge_of_the_bound_molecule_e": -0.02}, "reactions": [{"sort": "loss of its CO to the gas", "equation": "Mo(cht)(CO)₃ → Mo(cht)(CO)₂* + CO", "outcome": "DFT converged a saddle. On the way in between the inhibitors, the potential found no hump that lay above both its own top of the reaction and a level 1.1 eV under the gas.", "doubts": ["Some of these results are doubtful; see the notes after them."], "values": [{"quantity": "energy of the saddle, from the layer and the gas apart", "eV": {"r²SCAN+rVV10": 0.56, "HSE06-D3(BJ)": 0.68, "optB88-vdW": 0.38, "rev-vdW-DF2": 0.87, "ωB97M-V": 0.4}, "agreement": "The slab's 5 methods with dispersion agree on the sign, and span 0.49 eV, or 87% of r²SCAN+rVV10's value."}, {"quantity": "barrier, from the bound precursor to the saddle", "eV": {"r²SCAN+rVV10": 1.58, "HSE06-D3(BJ)": 1.72, "optB88-vdW": 1.57, "rev-vdW-DF2": 1.7, "ωB97M-V": 1.5}, "agreement": "The slab's 5 methods with dispersion span 0.22 eV, or 14% of r²SCAN+rVV10's value."}, {"quantity": "that top less the same reaction's on the clean face, each from its own reactants apart, in its own cell and at its own best site, which needn't be the same one", "eV": {"r²SCAN+rVV10": 0.37, "HSE06-D3(BJ)": 0.41, "optB88-vdW": 0.23, "rev-vdW-DF2": 0.44, "ωB97M-V": 0.22}, "agreement": "The slab's 5 methods with dispersion agree on the sign, and span 0.22 eV, or 59% of r²SCAN+rVV10's value."}, {"quantity": "reaction energy with all the products on the surface, from the layer and the gas apart", "eV": {"r²SCAN+rVV10": -0.16, "HSE06-D3(BJ)": -0.15, "optB88-vdW": -0.39, "rev-vdW-DF2": 0.11, "ωB97M-V": -0.51}, "agreement": "The slab's 5 methods with dispersion disagree on the sign, and span 0.62 eV, or 388% of r²SCAN+rVV10's value."}, {"quantity": "reaction energy with its last product in the gas, from the layer and the gas apart", "eV": {"r²SCAN+rVV10": 0.13, "HSE06-D3(BJ)": 0.17, "optB88-vdW": 0.0, "rev-vdW-DF2": 0.39, "ωB97M-V": -0.18}, "agreement": "The slab's 5 methods with dispersion disagree on the sign, and span 0.57 eV, or 438% of r²SCAN+rVV10's value."}], "states": [{"state": "the reaction's top", "energy_eV": 0.56, "lengths_Å": {"Mo136–O107": 2.23, "Mo136–C154": 2.74}, "height_of_its_Mo_above_the_undisturbed_layer's_highest_heavy_atom_Å": -1.4, "bonded_neighbours_Å": {"O107": "H108 0.97, Al73 1.90, Mo136 2.23", "Mo136": "C152 1.87, C156 1.89, C138 2.28, C139 2.30, C142 2.63, C143 2.65, O107 2.23", "C154": "O155 1.13"}, "bader_charges_e": {"O107": -1.35, "Mo136": 1.47, "C154": 1.13}, "gap_eV": {"r²SCAN+rVV10": 2.35, "HSE06-D3(BJ)": 3.12}, "dipole_e_Å": 0.09}, {"state": "the products on the surface", "energy_eV": -0.16, "lengths_Å": {"Mo136–O107": 2.24, "Mo136–C154": 4.37}, "height_of_its_Mo_above_the_undisturbed_layer's_highest_heavy_atom_Å": -1.4, "bonded_neighbours_Å": {"O107": "H108 0.97, Al73 1.90, Mo136 2.24", "Mo136": "8 C at 1.91 to 2.56, O107 2.24", "C154": "O155 1.13"}, "bader_charges_e": {"O107": -1.35, "Mo136": 1.46, "C154": 1.22}, "gap_eV": {"r²SCAN+rVV10": 2.3, "HSE06-D3(BJ)": 3.08}, "dipole_e_Å": 0.01}, {"state": "the surface without what leaves", "energy_eV": 0.13, "lengths_Å": {"Mo136–O107": 2.24}, "height_of_its_Mo_above_the_undisturbed_layer's_highest_heavy_atom_Å": -1.4, "bonded_neighbours_Å": {"O107": "H108 0.97, Al73 1.90, Mo136 2.24", "Mo136": "8 C at 1.91 to 2.56, O107 2.24"}, "bader_charges_e": {"O107": -1.35, "Mo136": 1.46}, "gap_eV": {"r²SCAN+rVV10": 2.3, "HSE06-D3(BJ)": 3.08}, "dipole_e_Å": 0.01}], "positions_Å": {"the reaction's top": "Al73 2.89 8.28 14.97; Al84 8.02 10.68 15.77; Al89 7.59 5.67 15.33; O107 3.08 8.19 16.86; H108 2.40 7.57 17.12; Mo136 4.65 8.02 18.43; C137 4.82 5.77 20.40; C138 5.78 6.90 20.07; C139 5.56 8.20 20.55; C140 4.31 8.69 21.08; C141 3.06 8.20 20.84; C142 2.74 7.09 19.97; C143 3.51 6.00 19.70; H144 5.25 4.82 20.07; H145 4.67 5.70 21.49; H146 6.81 6.61 19.90; H147 6.42 8.85 20.68; H148 4.37 9.62 21.63; H149 2.22 8.78 21.19; H150 1.75 7.14 19.52; H151 3.14 5.25 19.02; C152 5.75 9.36 17.74; O153 6.32 10.33 17.35; C154 3.64 10.56 18.56; O155 3.81 11.58 18.09; C156 5.83 6.80 17.61; O157 6.65 6.02 17.21"}, "notes_on_the_results": {"doubts": ["Its saddle wasn't followed down to the reactants and the products."]}}], "not_searched": ["No attack on the inhibitor was searched, since none of the usual sorts suits it and this precursor.", "The clean face's reaction O–H* + Mo(cht)(CO)₃ → O–Mo(CO)₃(cht·H)* wasn't searched here."], "rates": {"celsius": [150, 250, 350], "gas_pressure_Pa": 10, "log10_collisions_with_a_site_per_second": [4.2, 4.1, 4.1], "the_whole_molecule": {"vibrations": "estimated", "entropy_of_adsorption_J_per_mol_K_at_250_C_and_1_bar": -204, "desorption": {"log10_prefactor_per_second_at_250_C": 18.6, "arrhenius_activation_energy_eV_at_250_C": {"r²SCAN+rVV10": 0.92, "rev-vdW-DF2": 0.73, "optB88-vdW": 1.09, "HSE06-D3(BJ)": 0.93, "ωB97M-V": 1.0}, "log10_rate_constant_per_second": {"r²SCAN+rVV10": [7.6, 9.7, 11.1], "rev-vdW-DF2": [9.8, 11.5, 12.6], "optB88-vdW": [5.5, 8.1, 9.7], "HSE06-D3(BJ)": [7.4, 9.6, 11.0], "ωB97M-V": [6.7, 9.0, 10.5], "spread": [4.3, 3.4, 2.9]}}, "log10_share_of_sites_taken_if_it_did_not_react": {"r²SCAN+rVV10": [-3.4, -5.6, -7.0], "rev-vdW-DF2": [-5.6, -7.4, -8.5], "optB88-vdW": [-1.4, -3.9, -5.6], "HSE06-D3(BJ)": [-3.2, -5.4, -6.9], "ωB97M-V": [-2.5, -4.8, -6.4], "spread": [4.2, 3.5, 2.9]}}, "reactions": [{"equation": "Mo(cht)(CO)₃ → Mo(cht)(CO)₂* + CO", "vibrations": "calculated and estimated", "over_its_transition_state_from_the_bound_molecule": {"log10_prefactor_per_second_at_250_C": 11.8, "arrhenius_activation_energy_eV_at_250_C": {"r²SCAN+rVV10": 1.57, "rev-vdW-DF2": 1.69, "optB88-vdW": 1.56, "HSE06-D3(BJ)": 1.71, "ωB97M-V": 1.49}, "log10_rate_constant_per_second": {"r²SCAN+rVV10": [-7.0, -3.4, -0.9], "rev-vdW-DF2": [-8.4, -4.5, -1.9], "optB88-vdW": [-6.8, -3.3, -0.9], "HSE06-D3(BJ)": [-8.5, -4.7, -2.0], "ωB97M-V": [-6.0, -2.6, -0.3], "spread": [2.5, 2.1, 1.7]}}, "log10_reverse_rate_constant_per_second": {"r²SCAN+rVV10": [3.5, 5.1, 6.2], "rev-vdW-DF2": [3.0, 4.8, 5.9], "optB88-vdW": [2.9, 4.6, 5.8], "HSE06-D3(BJ)": [2.2, 4.0, 5.3], "ωB97M-V": [1.2, 3.3, 4.7], "spread": [2.3, 1.8, 1.5]}, "desorption_of_its_by_product": {"log10_rate_constant_per_second": {"r²SCAN+rVV10": [12.9, "at once", "at once"], "rev-vdW-DF2": ["at once", "at once", "at once"], "optB88-vdW": [11.7, 12.4, 12.9], "HSE06-D3(BJ)": [12.5, "at once", "at once"], "ωB97M-V": [12.5, 13.0, "at once"]}}, "log10_chance_that_a_colliding_molecule_reacts_before_it_leaves": {"r²SCAN+rVV10": [-14.6, -13.1, -12.1], "rev-vdW-DF2": [-18.2, -16.1, -14.5], "optB88-vdW": [-12.4, -11.3, -10.6], "HSE06-D3(BJ)": [-16.0, -14.2, -13.0], "ωB97M-V": [-12.7, -11.6, -10.8], "spread": [5.8, 4.8, 3.9]}, "log10_rate_per_site_per_second": {"r²SCAN+rVV10": [-10.4, -8.9, -8.0], "rev-vdW-DF2": [-14.0, -11.9, -10.4], "optB88-vdW": [-8.2, -7.2, -6.5], "HSE06-D3(BJ)": [-11.8, -10.1, -8.9], "ωB97M-V": [-8.5, -7.4, -6.7], "spread": [5.8, 4.7, 3.9]}}]}}, "run_times": ["annealing of the layer with the learned potential PET-MAD and D3(BJ), 2 runs (135 to 147 atoms): 353 to 649 s each on 16 vCPUs (AMD EPYC, Intel Xeon).", "search for the precursor's poses on the layer with the learned potential PET-MAD and D3(BJ), 2 runs (157 to 169 atoms): 767 to 774 s each on 16 vCPUs (Intel Xeon).", "search for the precursor's reaction in the layer with the learned potential PET-MAD and D3(BJ), 2 runs (157 to 169 atoms): 2,691 to 4,238 s each on 16 vCPUs (Intel Xeon).", "r²SCAN+rVV10 relaxation of a molecule in the DFT code, with the learned potential PET-MAD choosing the steps (22 atoms): 38 s on 16 vCPUs (AMD EPYC).", "r²SCAN+rVV10 single point of a molecule in the DFT code, with a search for lower electronic states (22 atoms): 77 s on 16 vCPUs (AMD EPYC).", "r²SCAN+rVV10 relaxation, with the learned potential PET-MAD choosing the steps, 17 runs (135 to 169 atoms): 26 to 236 s each on 16 vCPUs (AMD EPYC, Intel Xeon).", "anneals by molecular dynamics, and relaxations with a learned potential, and not DFT, 4 runs (157 to 169 atoms): 64 to 185 s each on one shared H100.", "r²SCAN+rVV10 single point, with a search for lower electronic states, 11 runs (135 to 169 atoms): 55 to 938 s each on 16 vCPUs (AMD EPYC, Intel Xeon).", "r²SCAN+rVV10 search for a saddle in the DFT code, with the learned potential PET-MAD choosing the steps, 4 runs (157 to 169 atoms): 83 to 529 s each on 16 vCPUs (AMD EPYC, Intel Xeon).", "r²SCAN+rVV10 relaxation of a molecule in the DFT code, with the learned potential PET-MAD choosing the steps (2 atoms): 14 s on 8 vCPUs (AMD EPYC).", "r²SCAN+rVV10 single point of a molecule in the DFT code, with a search for lower electronic states (2 atoms): 18 s on 8 vCPUs (AMD EPYC).", "rev-vdW-DF2 single point, with a search for lower electronic states, 3 runs (135 to 169 atoms): 52 to 96 s each on 16 vCPUs (AMD EPYC).", "optB88-vdW single point, with a search for lower electronic states, 3 runs (135 to 169 atoms): 46 to 55 s each on 16 vCPUs (AMD EPYC).", "HSE06-D3(BJ) single point, with a search for lower electronic states, 2 runs (135 to 147 atoms): 12 to 15 s each on one H200.", "ωB97M-V single point, with a search for lower electronic states, 2 runs (135 to 147 atoms): 26 to 36 s each on one H200.", "rev-vdW-DF2 single point of a molecule in the DFT code, with a search for lower electronic states (22 atoms): 23 s on 16 vCPUs (AMD EPYC).", "optB88-vdW single point of a molecule in the DFT code, with a search for lower electronic states (22 atoms): 21 s on 16 vCPUs (AMD EPYC).", "HSE06-D3(BJ) single point of a molecule in the DFT code, with a search for lower electronic states (22 atoms): 9 s on one H200.", "ωB97M-V single point of a molecule in the DFT code, with a search for lower electronic states (22 atoms): 19 s on one H200.", "rev-vdW-DF2 single point of a molecule in the DFT code, with a search for lower electronic states (2 atoms): 12 s on 8 vCPUs (AMD EPYC).", "optB88-vdW single point of a molecule in the DFT code, with a search for lower electronic states (2 atoms): 10 s on 8 vCPUs (AMD EPYC).", "HSE06-D3(BJ) single point of a molecule in the DFT code, with a search for lower electronic states (2 atoms): 11 s on 8 vCPUs (AMD EPYC).", "ωB97M-V single point of a molecule in the DFT code, with a search for lower electronic states (2 atoms): 28 s on 8 vCPUs (AMD EPYC).", "rev-vdW-DF2 single points on 4 structures in the DFT code, with a search for lower electronic states, 2 runs (157 to 169 atoms): 172 to 852 s each on 16 vCPUs (AMD EPYC, Intel Xeon).", "optB88-vdW single points on 4 structures in the DFT code, with a search for lower electronic states, 2 runs (157 to 169 atoms): 324 to 852 s each on 16 vCPUs (Intel Xeon).", "HSE06-D3(BJ) single points on 4 structures in the DFT code, with a search for lower electronic states, 2 runs (157 to 169 atoms): 783 to 2,293 s each on 16 vCPUs (AMD EPYC, Intel Xeon).", "ωB97M-V single points on 4 structures in the DFT code, with a search for lower electronic states, 2 runs (157 to 169 atoms): 2,788 to 6,754 s each on 16 vCPUs (AMD EPYC, Intel Xeon).", "r²SCAN+rVV10 force constants by finite differences in the DFT code, 4 runs (22 to 157 atoms): 97 to 1,798 s each on 16 vCPUs (AMD EPYC, Intel Xeon).", "HSE06-D3(BJ) single point, with a search for lower electronic states (169 atoms): 254 s on 16 vCPUs (AMD EPYC).", "ωB97M-V single point, with a search for lower electronic states (169 atoms): 680 s on 16 vCPUs (AMD EPYC)."]}